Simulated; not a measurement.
{"formula": "Ag(AsF6)2", "space_group": "P-1", "property": "magnetic ordering temperature, exchange couplings and magnons", "method": {"name": "r²SCAN+rVV10 fit to collinear orders' energies, with a classical Monte Carlo", "program": "The DFT code and UppASD 6.0.2", "known_error": "Our tests had too few crystals with such spins to give its error."}, "notes": ["These values belong to the calculated collinear order, which may well not be the real one, and another order would have others.", "The couplings are from the energies of collinear orders, with the relaxed crystal held. 14 runs were made, in cells of up to 30 atoms. The k-meshes have 30 to 36 points.", "The Curie–Weiss temperature is much rougher than an ordering temperature, and can have the wrong sign where couplings compete.", "A coupling's neighbours are the number of such pairs that an atom of its first site has, on average.", "With the same couplings, quantum spins S would have mean-field and Curie–Weiss temperatures (S + 1)/S times as large as these classical ones.", "The remaining notes are on the crystal's structure and ground state.", "Without a U, the gap in r²SCAN+rVV10 of a compound with moments on an open d shell can be several times too narrow.", "r²SCAN+rVV10 can choose the wrong magnetic order, or give one to a crystal that really has none."], "caution": "Some of these results are doubtful; see the notes after them.", "values": {"curie_temperature_K": 1.2, "mean_field_temperature_K": 2.7, "curie_weiss_temperature_K": 2.7, "model_keeps_the_order": true, "magnon_bandwidth_meV": 2.7, "mean_spins_with_what_they_induce_μB": {"Ag": 1.0}, "chief_couplings": [{"pair": "Ag–Ag", "distance_Å": 4.98, "neighbours": 2, "J_meV": 0.02}, {"pair": "Ag–Ag", "distance_Å": 5.14, "neighbours": 2, "J_meV": 0.23}, {"pair": "Ag–Ag", "distance_Å": 5.63, "neighbours": 2, "J_meV": 0.11}]}, "structure": {"cell": {"a": 4.98, "b": 5.142, "c": 8.286, "alpha": 75.84, "beta": 88.8, "gamma": 67.5}, "sites": [["Ag", "1a", 0, 0, 0], ["As", "2i", 0.2451, 0.5225, 0.7332], ["F", "2i", 0.1174, 0.271, 0.2671], ["F", "2i", 0.1862, 0.2899, 0.6383], ["F", "2i", 0.2154, 0.2889, 0.9359], ["F", "2i", 0.2946, 0.7476, 0.5606], ["F", "2i", 0.3119, 0.7319, 0.8654], ["F", "2i", 0.3842, 0.688, 0.2285]], "relaxed_in": "r²SCAN+rVV10", "starting_structure": "a guess, made by putting other elements into another crystal's structure, and relaxing or resizing it with learned potentials"}, "ground_state": {"method": "r²SCAN+rVV10", "program": "dft", "energy_above_hull_meV_per_atom": 0, "magnetic_order": "ferromagnetic", "kind_of_order_is_decided_in_this_method": false}, "notes_on_the_results": {"notes": ["They are fitted to E = −Σ J e·e over pairs of unit vectors, so a positive J favours parallel spins. There are 6 couplings, out to 9.0 Å, which take in those of longer bonds. Of the couplings, 3 are too small to tell from none, and taken as none. The fit has no separate term for one bond within that reach. The fit misses the energies by 0.00 meV per spin, where those energies span 0.67 meV per spin. Divalent silver is like divalent copper, for which KCuF₃ came out over four times too warm, and it has hardly been tested here.", "All of one atom's couplings add up to: Ag +0.71 meV.", "In the model this order is stable against every small turn, so no spiral, canting or other order lies lower.", "In one direction its order has next to no stiffness, since its layers or chains are hardly coupled or since couplings cancel, and a lone layer or chain of such spins never quite orders. So the Monte Carlo's figure is only an estimate: the temperature at which the order spreads across the finite sample that was simulated, or across one of its layers. Whether and where the real crystal orders would depend on its anisotropy and on quantum fluctuations, which are left out.", "The magnons are from linear spin-wave theory without anisotropy, and some spins twist almost freely, at least in one direction, so no stiffness is given for the long waves.", "The remaining notes are on the crystal's structure and ground state.", "The magnetic order is undecided, since the lowest states are too close to rank with confidence."]}, "run_times": {"this_property": ["r²SCAN+rVV10 single point, 14 runs (30 atoms, spin-polarised): from 11 s to 19 s (both of those: 30 k-points) on 16 vCPUs (AMD EPYC), summing to 3.4 min.", "UppASD, classical Heisenberg Monte Carlo temperature scan with the model's ground state and spin waves (1 spin and 3 couplings per cell, supercells of some thousands of spins): 35 s on 16 vCPUs (AMD EPYC).", "Together these used 64 vCPU-minutes."]}}